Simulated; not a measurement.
{"formula": "Ba2ZnGaN", "space_group": "P2_1/m", "property": "orbital make-up of the electronic states", "method": {"name": "r²SCAN+rVV10, with Löwdin's projections of the states", "program": "our DFT code", "known_error": "In our tests on 61 crystals, our DFT code and VASP agreed within 0.05 eV on a centre and 1 point on a share nine times in ten, but another choice of orbitals often changes a share by 10 to 60% of itself, and typically moves a centre by 0.1 eV, or by 0.3 for an early metal's d and 0.7 for a metal's p."}, "notes": ["Our DFT code projects the states on free atoms' orbitals, made orthogonal by Löwdin's method, and our own script averages over energy, so counts and shares are approximate.", "A shell's centre is the mean energy of the middle 80% of its filled states, over all its element's atoms, and its marks are the means around their 10% and 90% points. Its count includes its share of the bonds, so a formally empty shell has one too.", "What a shell has below the lowest energy that is counted, as in the 2s bands of N, O and F, is left out, so its count can be short.", "In our tests against measurement (in arXiv:1505.05245 and arXiv:2007.11150), r²SCAN put the d states of Zn and Cd 1.6 to 3.2 eV too high.", "Densities of states are of both spins, and are converged to about 5%, except beside narrow peaks and in dips. Those at the Fermi level are averaged over about 0.1 eV, so beside a steep edge they take in its tail.", "The rest of the states lies in shells that aren't named, such as most elements' outer s, or in no orbital, as between the atoms. Most metals' empty p shells aren't projected on, so their neighbours' counts and shares take in part of that weight.", "The empty d shell of Ba is projected on for the shares, and not for the counts.", "The d shell of Ba is wide enough to take in part of the neighbours' states, so its weight at the Fermi level can be too high.", "These states are calculated without spin–orbit coupling, which would split Ba 5p.", "The remaining notes are on the crystal's structure and ground state.", "r²SCAN+rVV10 can give a metal moments that are too large, or that the real one lacks, and can choose the wrong order."], "caution": "The crystal's structure or ground state is in some doubt; see the notes after the results.", "values": {"filled_shells": {"Ba 5p": {"electrons_per_atom": 5.9, "centre_eV": -13.16, "lower_mark_eV": -14.1, "upper_mark_eV": -12.3}, "Zn 3d": {"electrons_per_atom": 9.9, "centre_eV": -7.06, "lower_mark_eV": -7.3, "upper_mark_eV": -6.8}, "Ga 4s": {"electrons_per_atom": 1.7, "centre_eV": -5.59, "lower_mark_eV": -7.4, "upper_mark_eV": -2.7}, "Ga 4p": {"electrons_per_atom": 2.8, "centre_eV": -1.02, "lower_mark_eV": -3.6, "upper_mark_eV": -0.1}, "N 2p": {"electrons_per_atom": 4.7, "centre_eV": -1.83, "lower_mark_eV": -3.6, "upper_mark_eV": -0.8}}, "states_at_the_fermi_level_per_eV_per_atom": 0.42, "mean_states_per_eV_per_atom_in_ranges_from_the_fermi_level": {"−1.5 to 0 eV": 0.55, "−0.3 to 0 eV": 0.67, "0 to 0.3 eV": 0.3, "0 to 1.5 eV": 0.37}, "shares_at_the_fermi_level_percent": {"Ga 4p": 53, "Ba 5d": 27, "N 2p": 10, "Ga 4s": 1, "Zn 3d": 1, "the rest": 8}, "states_at_the_fermi_level_per_eV_per_atom_of_its_element": {"Ba 5d": 0.28, "Zn 3d": 0.02, "Ga 4s": 0.024, "Ga 4p": 1.11, "N 2p": 0.21}}, "structure": {"cell": {"a": 7.631, "b": 4.036, "c": 9.299, "beta": 109.45}, "sites": [["Ba", "2e", 0.1872, 0.25, 0.3793], ["Ba", "2e", 0.1959, 0.25, 0.962], ["Zn", "2e", 0.5563, 0.25, 0.7533], ["Ga", "2e", 0.6683, 0.25, 0.2964], ["N", "2e", 0.8231, 0.25, 0.8299]], "relaxed_in": "r²SCAN+rVV10", "starting_structure": "a calculated one from the Alexandria database"}, "ground_state": {"method": "r²SCAN+rVV10", "program": "our DFT code", "energy_above_hull_meV_per_atom": 96, "magnetic_order": "antiferromagnetic"}, "notes_on_the_results": {"notes": ["Energies are from the Fermi level, and states are counted down to −12 eV, or −17 for Ba 5p, Zn 3d and Ga 4s. A shell may have gaps between its marks, so its centre is a mean and needn't be a level. Weight in a distant band can pull a mark far out, and the centre too.", "Within 1.5 eV of the Fermi level the density of states, per eV and atom and averaged over about 0.1 eV, is highest (0.87) at the lower end of that range. Within 1.5 eV of the Fermi level it is lowest (0.27) at +0.15 eV.", "The remaining notes are on the crystal's structure and ground state.", "In its magnetic order, a distortion strains the crystal by up to 0.3% and shifts atoms by up to 0.01 Å, which is averaged out in the structure that is given."]}, "run_times": {"this_property": ["Our DFT code, r²SCAN+rVV10 single point with density of states, 2 runs (20 atoms, 100 k-points, 576-point k-mesh for the density of states, spin-polarised): 6.9 to 7.1 min each on 16 vCPUs (Intel Xeon).", "Of these, the runs added for the analysis of the shells (methods run: r²SCAN+rVV10) used 1.9 vCPU-hours.", "Of these, the runs added for the analysis of the Fermi level (methods run: r²SCAN+rVV10) used 1.8 vCPU-hours.", "A calculation may also rest on runs that weren't added for it."]}}